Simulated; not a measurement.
{"formula": "CsRbGa2Br8", "space_group": "R-3", "property": "relaxed structure and formation energy", "method": {"name": "r²SCAN+rVV10", "program": "dft"}, "notes": ["A learned potential took the relaxation's first steps, and DFT finished it. No distortion of lower symmetry was looked for, except any that an order of spins or orbitals brings, so the crystal may be unstable against one.", "The hull is built from a list of measured and predicted phases of these elements, in the same method. Most of those were relaxed by a learned potential and then loosely by DFT, which in a few left the potential's cell as it was.", "A label such as Br1 counts that element's sites, in the structure's order.", "The formation energy is relative to bcc Cs, bcc Rb, α-Ga and solid Br₂.", "Our list of phases has no other structure of this formula, so none was compared.", "The gap of a halide in r²SCAN+rVV10 is typically 25 to 35% too narrow, by our tests."], "values": {"formation_energy_eV_per_atom": -1.382, "energy_above_hull_meV_per_atom": 11, "cohesive_energy_eV_per_atom": 3.01, "band_gap_eV": 4.18, "gap_is_direct": true, "least_direct_gap_eV": 4.18, "density_g_per_cm3": 3.82, "volume_Å3_per_atom": 36.13, "magnetic_order": "none", "dimensions_of_bonding": 3, "is_polar": false, "nearest_neighbours_Å": {"Ga–Br": 2.33, "Rb–Br": 3.44, "Cs–Br": 3.71}, "neighbours": {"Cs": "12 Br (6 at 3.71 and 6 at 4.11 Å) [CsBr₁₂ cuboctahedron]", "Rb": "6 Br at 3.44 Å [RbBr₆ octahedron]", "Ga": "4 Br (1 at 2.33 and 3 at 2.34 Å) [GaBr₄ tetrahedron]", "Br1": "1 Ga at 2.33 Å and 3 Cs at 4.11 Å", "Br2": "1 Ga at 2.34 Å, 1 Rb at 3.44 Å and 1 Cs at 3.71 Å"}, "lowest_mixture_of_other_formulas": [{"formula": "CsGaBr4", "space_group": "P2_1/c", "share_of_atoms": 0.5, "formation_energy_eV_per_atom": -1.416, "structure_is_by_analogy": true}, {"formula": "RbGaBr4", "space_group": "P2_1/c", "share_of_atoms": 0.5, "formation_energy_eV_per_atom": -1.372, "structure_is_by_analogy": true}], "energy_above_that_mixture_meV_per_atom": 11}, "structure": {"cell": {"a": 7.118, "c": 29.644}, "sites": [["Cs", "3a", 0, 0, 0], ["Rb", "3b", 0, 0, 0.5], ["Ga", "6c", 0, 0, 0.2582], ["Br", "6c", 0, 0, 0.3369], ["Br", "18f", -0.0047, 0.3994, 0.4355]], "relaxed_in": "r²SCAN+rVV10", "before_relaxation": {"source": "a calculated one from the Alexandria database", "space_group": "R-3", "cell": {"a": 7.373, "c": 31.552}, "sites": [["Cs", "3a", 0, 0, 0], ["Rb", "3b", 0, 0, 0.5], ["Ga", "6c", 0, 0, 0.2565], ["Br", "6c", 0, 0, 0.3314], ["Br", "18f", 0.002, 0.4016, 0.4347]]}}, "notes_on_the_results": {"notes": ["The relaxed crystal is itself among the listed phases, one from Alexandria.", "No moments survive from a start with parallel spins.", "The band gap is direct, at Γ."], "on_the_method": {"known_error": "On compounds with a large volume per atom in our tests, it missed measured formation enthalpies by 0.06 eV per atom and volumes by 1.7% on average. Its competing phases and elements may have used any of our builds. Put on one zero, their energies agreed within 0.13 meV per atom in nine of ten, but about one magnetic run in fifty ended in another state."}}, "run_times": {"relaxation_and_ground_state": ["The learned potential PET-MAD, first guess at the structure, which DFT may not use (12 atoms): 18 s on 4 vCPUs (AMD EPYC).", "r²SCAN+rVV10 single point (12 atoms, 25 k-points, spin-polarised): 16 s on 4 vCPUs (Intel Xeon).", "r²SCAN+rVV10 relaxation, 2 runs (12 atoms): 14 s (81 k-points, 2 steps) and 15 s (25 k-points, 6 steps) on 16 vCPUs (Intel Xeon).", "r²SCAN+rVV10 single point with band energies (12 atoms, 25 k-points, bands at 50 k-points): 8 s on 16 vCPUs (AMD EPYC).", "r²SCAN+rVV10 single point with band energies (12 atoms, 25 k-points, bands at 3 k-points): 10 s on 4 vCPUs (Intel Xeon).", "Together these used 13 vCPU-minutes."]}}